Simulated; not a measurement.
{"formula": "CoAuSb6", "space_group": "C2/m", "property": "magnetic ground state among collinear orders", "method": {"name": "r²SCAN+rVV10", "program": "dft", "known_error": "On metals of V to Ni other than oxides and halides in our tests, it told rightly whether a magnet has a net moment or is an antiferromagnet in 82 of 96, made strong magnets' net moments 14% too large on average, and gave moments to 13 of 22 that have no magnetic order. Its competing phases and elements may have used any of our builds. Put on one zero, their energies agreed within 0.13 meV per atom in nine of ten, but about one magnetic run in fifty ended in another state."}, "notes": ["The moments are spins alone, and a site's is that within a sphere whose radius is about 0.4 of its atom's shortest bond.", "The values with spin–orbit coupling rest on a further run, with no atom moved and the spins started along c. All the others leave it out.", "The polarisation is averaged over about 0.1 eV.", "Moments that are too large can reverse the polarisation's sign, as they do in iron.", "r²SCAN puts the magnetic metals Cr, Fe and Co too low in energy beside many of their compounds, so one that has been made can seem unstable, most of all where that element is among its competing phases.", "In our tests, without rVV10, r²SCAN made most magnetic metals' net moments too large, a few by over half. A weak moment can be several times too large, and even a large one may not be real."], "caution": "Some of these results are doubtful; see the notes after them.", "values": {"magnetic_order": "ferromagnetic", "kind_of_order_is_decided_in_this_method": false, "net_moment_μB_per_formula_unit": 0.65, "magnetisation_T": 0.037, "site_moments_μB": {"Co": 0.57, "Au": 0.03}, "spin_polarisation_at_fermi_level_percent": 12, "with_spin_orbit": {"sizes_of_spin_moments_μB": {"Co": 0.64}, "net_spin_moment_μB_per_formula_unit": 0.76}, "without_it_on_the_same_k_points": {"sizes_of_spin_moments_μB": {"Co": 0.62}, "net_spin_moment_μB_per_formula_unit": 0.74}, "list_of_orders": [{"order": "parallel spins", "energy_meV_per_magnetic_atom": 0}, {"order": "spins opposed in none of the Co–Co pairs at 6.60 Å and all at 6.71 Å (0.3 μB on Co)", "energy_meV_per_magnetic_atom": 3.8}, {"order": "spins opposed in all of the Co–Co pairs at 6.60 Å and all at 6.71 Å (0.3 μB on Co)", "energy_meV_per_magnetic_atom": 6.5}, {"order": "spins opposed in all of the Co–Co pairs at 6.60 Å and none at 6.71 Å (0.2 μB on Co)", "energy_meV_per_magnetic_atom": 7.2}]}, "structure": {"cell": {"a": 13.199, "b": 9.315, "c": 9.394, "beta": 134.43}, "sites": [["Co", "4e", 0.25, 0.25, 0], ["Au", "4f", 0.25, 0.25, 0.5], ["Sb", "4i", 0.143, 0, 0.2919], ["Sb", "4i", 0.1718, 0, 0.0126], ["Sb", "8j", 0.0156, 0.345, 0.8588], ["Sb", "8j", 0.1539, 0.1582, 0.6698]], "relaxed_in": "r²SCAN+rVV10", "starting_structure": "a calculated one from the Alexandria database"}, "ground_state": {"method": "r²SCAN+rVV10", "program": "dft", "energy_above_hull_meV_per_atom": 77}, "notes_on_the_results": {"notes": ["By their coarse meshes of k-points, the list's energies can be several meV off.", "The magnetic order is undecided, since the lowest states are too close to rank with confidence. One of them has opposed spins and no net moment, and the values are for another. DFT often gives a metal weak moments that the real one lacks, so this one's may not be real.", "This is the lowest state found from ten collinear starts. The list's distances and energies, per Co, are from rougher runs with fewer k-points, on the structure relaxed from parallel spins. With the full k-points, and relaxed only where that promised a gain, the best other state lies 3.9 meV per Co higher. The list leaves out the state without moments, which lies at +8.0."]}}